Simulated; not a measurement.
{"formula": "IrAg2Zn5", "space_group": "I4/mmm", "property": "relaxed structure and formation energy", "method": {"name": "r²SCAN", "program": "dft", "known_error": "On alloys and other crystals with few anions or none in our tests, it missed measured formation enthalpies by 0.05 eV per atom and volumes by 1.5% on average. Its competing phases and elements may have used any of our builds. Put on one zero, their energies agreed within 0.13 meV per atom in nine of ten, but about one magnetic run in fifty ended in another state."}, "notes": ["A learned potential took the relaxation's first steps, and DFT finished it. No distortion of lower symmetry was looked for, except any that an order of spins or orbitals brings, so the crystal may be unstable against one.", "The values with spin–orbit coupling rest on a further run, with no atom moved. All the others leave it out.", "The hull is built from a list of measured and predicted phases of these elements, in the same method. Most of those were relaxed by a learned potential and then loosely by DFT, which in a few left the potential's cell as it was.", "In our tests the cohesive energies of 22 transition metals missed by 0.4 eV per atom on average, and a compound carries its elements' errors in proportion.", "The states at the Fermi level are averaged over about 0.1 eV.", "A label such as Zn1 counts that element's sites, in the structure's order.", "The formation energy is relative to fcc Ir, fcc Ag and hcp Zn.", "Our list of phases has no other structure of this formula, so none was compared."], "values": {"formation_energy_eV_per_atom": -0.141, "energy_above_hull_meV_per_atom": 33, "cohesive_energy_eV_per_atom": 2.67, "band_gap_eV": 0.0, "states_at_fermi_level_per_eV_per_atom": 0.26, "unenhanced_sommerfeld_coefficient_mJ_per_K2_per_mol_of_atoms": 0.61, "density_g_per_cm3": 10.47, "volume_Å3_per_atom": 14.56, "magnetic_order": "none", "formation_energy_with_spin_orbit_eV_per_atom": -0.137, "band_gap_with_spin_orbit_eV": 0.0, "states_at_fermi_level_with_spin_orbit_per_eV_per_atom": 0.27, "dimensions_of_bonding": 3, "is_polar": false, "nearest_neighbours_Å": {"Ir–Zn": 2.64, "Zn–Zn": 2.64, "Ag–Zn": 2.74}, "neighbours": {"Ir": "12 Zn (8 at 2.64 and 4 at 2.81 Å) [cuboctahedron]", "Ag": "8 Zn (4 at 2.74 and 4 at 2.84 Å) and 4 Ag at 2.81 Å [cuboctahedron]", "Zn1": "8 Zn at 2.64 Å and 4 Ir at 2.81 Å [cuboctahedron]", "Zn2": "2 Ir at 2.64 Å, 6 Zn (2 at 2.64 and 4 at 2.81 Å) and 4 Ag (2 at 2.74 and 2 at 2.84 Å) [cuboctahedron]"}, "shortest_distances_of_other_pairs_Å": {"Ir–Ag": 3.63, "Ir–Ir": 3.97}, "lowest_mixture_of_other_formulas": [{"formula": "Ir2Zn11", "space_group": "I-43m", "share_of_atoms": 0.542, "formation_energy_eV_per_atom": -0.225, "structure_is_from": "the Materials Project"}, {"formula": "Ag", "share_of_atoms": 0.25}, {"formula": "IrZn4", "space_group": "C2/c", "share_of_atoms": 0.208, "formation_energy_eV_per_atom": -0.25, "structure_is_by_analogy": true}], "energy_above_that_mixture_meV_per_atom": 33}, "structure": {"cell": {"a": 3.968, "c": 14.799}, "sites": [["Ir", "2a", 0, 0, 0], ["Ag", "4e", 0, 0, 0.245], ["Zn", "2b", 0, 0, 0.5], ["Zn", "8g", 0, 0.5, 0.1175]], "relaxed_in": "r²SCAN", "before_relaxation": {"source": "a calculated one from the Alexandria database", "space_group": "I4/mmm", "cell": {"a": 4.019, "c": 15.016}, "sites": [["Ir", "2a", 0, 0, 0], ["Ag", "4e", 0, 0, 0.244], ["Zn", "2b", 0, 0, 0.5], ["Zn", "8g", 0, 0.5, 0.1168]]}}, "notes_on_the_results": {"notes": ["No lower state came from starting with parallel or opposed spins."]}, "run_times": {"relaxation_and_ground_state": ["The learned potential PET-MAD, first guess at the structure, which DFT may not use (8 atoms): 12 s on 4 vCPUs (Intel Xeon).", "r²SCAN single point, 9 runs: from 7 s (8 atoms, 72 k-points, spin-polarised) to 22 s (16 atoms, 196 k-points, spin-polarised, light settings) on 4 vCPUs, summing to 1.8 min.", "r²SCAN single point, 2 runs (16 atoms, spin-polarised, light settings): 18 s (200 k-points) and 20 s (288 k-points) on 16 vCPUs (AMD EPYC).", "r²SCAN relaxation (8 atoms, 400 k-points, 6 steps): 16 s on 4 vCPUs (AMD EPYC).", "r²SCAN single point with band energies (8 atoms, 400 k-points, bands at 172 k-points): 17 s on 4 vCPUs (AMD EPYC).", "r²SCAN single point with density of states (8 atoms, 144 k-points, 1,152-point k-mesh for the density of states): 13 s on 4 vCPUs (AMD EPYC).", "r²SCAN+SOC single point with density of states (8 atoms, 144 k-points, 1,152-point k-mesh for the density of states): 24 s on 16 vCPUs (AMD EPYC).", "Together these used 28 vCPU-minutes."]}}